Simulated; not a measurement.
{"formula": "TiCoIrAl", "space_group": "F-43m", "property": "plasma frequency and Fermi velocity", "method": {"name": "r²SCAN", "program": "The DFT code and BoltzTraP2 26.3.1", "known_error": "In our tests on 28 metals, its plasma frequencies missed the measured ones by 13% in the median and were mostly too high, most of all in the magnets Fe and FeSn, at 1.7 and 2.6 times the measured."}, "notes": ["BoltzTraP2 interpolated the bands from 189 irreducible k-points. The sums over the Fermi surface are at 300 K, without spin–orbit coupling, averaged over magnetic domains. The plasma frequency is Drude's, unscreened. All electrons are taken to have one mean free path λ, which isn't calculated. Correlations that make electrons heavier are left out.", "These are the figures of the magnetic order that is given, and can change much with that order.", "The remaining notes are on the crystal's structure and ground state.", "r²SCAN can give a metal moments that are too large, or that the real one lacks, and can choose the wrong order."], "structure": {"cell": {"a": 5.992}, "sites": [["Ti", "4a", 0, 0, 0], ["Co", "4c", 0.25, 0.25, 0.25], ["Ir", "4d", 0.75, 0.75, 0.75], ["Al", "4b", 0.5, 0.5, 0.5]], "relaxed_in": "r²SCAN", "starting_structure": "a calculated one from the Open Quantum Materials Database"}, "values": {"plasma_frequency_eV": 3.21, "rms_fermi_velocity_1e5_m_per_s": 4.32, "resistivity_times_mean_free_path_1e-16_ohm_m2": 21.2}, "ground_state": {"method": "r²SCAN", "program": "dft", "energy_above_hull_meV_per_atom": 0, "magnetic_order": "antiferromagnetic"}, "notes_on_the_results": {"notes": ["On their own k-mesh, these sums have 0.28 states per eV and atom at the Fermi level."]}, "run_times": {"this_property": ["r²SCAN single point with band energies, 3 runs (8 atoms, 2,048 k-points, spin-polarised): from 25 s (bands at 75 k-points) to 37 s (bands at 320 k-points) on 16 vCPUs (AMD EPYC), summing to 95 s.", "BoltzTraP2, band interpolation and Boltzmann transport, 2 runs (8 atoms, 6 bands): 3 s (189 irreducible k-points) and 4 s (75 irreducible k-points) on 4 vCPUs (Intel Xeon).", "Together these used 26 vCPU-minutes."]}}